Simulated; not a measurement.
{"formula": "MgS", "space_group": "R3m", "property": "surface energy and band edges", "of": {"face": "(1 1 -2 0)", "termination": "MgS, with MgS at 2.01 Å beneath it as cut"}, "method": {"name": "r²SCAN on a slab, with HSE06 for the band edges that are marked so", "program": "dft", "known_error": "In our tests on ten faces, ionisation energies were on average 0.4 eV off in HSE06 and 0.8 in r²SCAN, and up to 1.1 and 1.7 too low (MgO), and seven faces' affinities 0.3 and 0.4 eV off on average, and up to 0.9 and 1.2; the surface energy is untested."}, "notes": ["The band edges are the crystal's own, and leave out the face's states in the gap.", "The cut breaks 8.8 Mg–S (2.45 Å) bonds per nm², for the two new faces together.", "The slab is bare and stoichiometric. A learned potential (PET-OMat) chose its cut and starting positions, from which r²SCAN relaxed it, with its middle held. A reconstruction may have been missed.", "The remaining notes are on the crystal's structure and ground state.", "The gap in r²SCAN is typically 20 to 30% too narrow, by our tests."], "structure": {"cell": {"a": 4.015, "c": 39.012}, "sites": [["Mg", "3a", 0, 0, 0], ["Mg", "3a", 0, 0, 0.1662], ["Mg", "3a", 0, 0, 0.4164], ["Mg", "3a", 0, 0, 0.5831], ["S", "3a", 0, 0, 0.1033], ["S", "3a", 0, 0, 0.3536], ["S", "3a", 0, 0, 0.5201], ["S", "3a", 0, 0, 0.937]], "relaxed_in": "r²SCAN", "starting_structure": "a calculated one from the Alexandria database", "slab": {"atoms": 72, "thickness_A": 18.1, "surface_cell": {"a": 6.95, "b": 13.21, "gamma": 79.9}}}, "values": {"surface_energy_J_per_m2": 0.66, "ionisation_energy_eV": 6.83, "electron_affinity_eV": 2.69, "ionisation_energy_hse06_eV": 7.23, "electron_affinity_hse06_eV": 2.7, "gap_at_face_eV": 3.93, "filled_surface_states_above_valence_top_eV": 0.21, "tensile_surface_stress_averaged_over_directions_N_per_m": 0.1, "outer_atoms_move_out_from_slab_middle_A": {"Mg": -0.35, "S": 0.09}}, "ground_state": {"method": "r²SCAN", "program": "dft", "energy_above_hull_meV_per_atom": 27, "magnetic_order": "none"}, "notes_on_the_results": {"notes": ["The remaining notes are on the crystal's structure and ground state.", "The crystal lies 27 meV per atom above another structure of this formula, a measured one (COD 9008672) in space group Fm-3m."]}, "run_times": {"this_property": ["The learned potential PET-OMat, first guess at the structure, which DFT may not use (8 atoms): 12 s on 4 vCPUs (AMD EPYC).", "The learned potential PET-OMat, screening and relaxations of candidate slabs, 5 runs (at most 128 atoms): from 55 s (1 face) to 5.1 min (14 faces) on 16 vCPUs, summing to 9.7 min.", "r²SCAN relaxation in a fixed cell, 3 runs (cell with vacuum, 4 steps): from 23 s (32 atoms, 8 k-points) to 46 s (72 atoms, 6 k-points) on 16 vCPUs (Intel Xeon), summing to 1.8 min.", "r²SCAN single point, 21 runs: from 15 s (32 atoms, 10 k-points, cell with vacuum) to 7.2 min (80 atoms, 35 k-points, cell with vacuum) on 16 vCPUs, summing to 38 min.", "r²SCAN single point, 8 runs: from 11 s (8 atoms, 72 k-points) to 38 s (48 atoms, 2 k-points, cell with vacuum) on 4 vCPUs (Intel Xeon), summing to 2.7 min.", "r²SCAN single point with band energies (72 atoms, 6 k-points, bands at 17 k-points, cell with vacuum): 2.5 min on 16 vCPUs (Intel Xeon).", "r²SCAN single point with band energies (8 atoms, 49 k-points, bands at 1 k-point): 6 s on 4 vCPUs (Intel Xeon).", "HSE06 single point with band energies (8 atoms, 49 k-points, bands at 2 k-points): 26 s on 16 vCPUs (Intel Xeon).", "HSE06 single point (48 atoms, 2 k-points, cell with vacuum): 58 s on 16 vCPUs (Intel Xeon).", "Together these used 14 vCPU-hours.", "These runs were for 8 cuts of its faces together."]}}